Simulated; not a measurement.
{"formula": "RbCl", "space_group": "Pm-3m", "property": "orbital make-up of the electronic states", "method": {"name": "r²SCAN+rVV10, with Löwdin's projections of the states", "program": "our DFT code", "known_error": "In our tests on 61 crystals, our DFT code and VASP agreed within 0.05 eV on a centre and 1 point on a share nine times in ten, but another choice of orbitals often changes a share by 10 to 60% of itself, and typically moves a centre by 0.1 eV, or by 0.3 for an early metal's d and 0.7 for a metal's p."}, "notes": ["Our DFT code projects the states on free atoms' orbitals, made orthogonal by Löwdin's method, and our own script averages over energy, so counts and shares are approximate.", "A shell's centre is the mean energy of the middle 80% of its filled states, over all its element's atoms, and its marks are the means around their 10% and 90% points. Its count includes its share of the bonds, so a formally empty shell has one too.", "Energies are from the valence-band top, and states are counted down to −17 eV. A shell may have gaps between its marks, so its centre is a mean and needn't be a level. Weight in a distant band can pull a mark far out, and the centre too.", "The shares of the highest filled and the lowest empty state are means over any states that are degenerate with them. Those within 0.3 eV can differ, since a flatter band nearby can outweigh that state.", "These states are calculated without spin–orbit coupling, which would split Rb 4p.", "The remaining notes are on the crystal's structure and ground state.", "The gap of a halide in r²SCAN+rVV10 is typically 25 to 35% too narrow, by our tests."], "caution": "Some of these results are doubtful; see the notes after them.", "values": {"filled_shells": {"Rb 4p": {"electrons_per_atom": 6.0, "centre_eV": -8.75, "lower_mark_eV": -9.0, "upper_mark_eV": -8.5}, "Cl 3p": {"electrons_per_atom": 5.8, "centre_eV": -0.66, "lower_mark_eV": -1.2, "upper_mark_eV": -0.2}}, "shares_within_0.3_eV_of_the_valence_band_top_percent": {"Cl 3p": 99, "the rest": 1}, "shares_within_0.3_eV_of_the_conduction_band_bottom_percent": {"Cl 3p": 2, "the rest": 98}, "shares_of_the_highest_filled_state_percent": {"Cl 3p": 100}, "shares_of_the_lowest_empty_state_percent": {"the rest": 100}}, "structure": {"cell": {"a": 3.886}, "sites": [["Rb", "1a", 0, 0, 0], ["Cl", "1b", 0.5, 0.5, 0.5]], "relaxed_in": "r²SCAN+rVV10", "starting_structure": "a calculated one from the Materials Project"}, "ground_state": {"method": "r²SCAN+rVV10", "program": "our DFT code", "energy_above_hull_meV_per_atom": 0, "magnetic_order": "none"}, "notes_on_the_results": {"notes": ["The highest energy at which Rb 4p holds most of the states is −8.45 eV, and the next band begins 6.85 eV above that.", "The rest of the states lies in shells that aren't named, such as most elements' outer s, or in no orbital, as between the atoms. At the conduction-band bottom it is so large that the named shells are a poor description. Most metals' empty p shells aren't projected on, so their neighbours' counts and shares take in part of that weight."]}, "run_times": {"this_property": ["Our DFT code, r²SCAN+rVV10 single point with density of states (2 atoms, 7×7×7 k-mesh, 14×14×14 k-mesh for the density of states): 4 s on 4 vCPUs (AMD EPYC)."]}}